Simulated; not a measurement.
{"formula": "MnSc2TiO6", "space_group": "P2_1/c", "property": "magnetic ordering temperature, exchange couplings and magnons", "method": {"name": "r²SCAN+U (U = 1.7 eV on Mn and 1.4 eV on Ti) fit to collinear orders' energies, with a classical Monte Carlo", "program": "The DFT code and UppASD 6.0.2", "known_error": "On oxides and fluorides with a U it was mostly too low, and came within a quarter of the measured ordering temperature for 7 of 9 in our first test but only 1 of 11 in a second, where it gave 0.1 to 2 times the measured one, and it was far too high for a ferromagnetic iodide."}, "notes": ["These values belong to the calculated collinear order, which may well not be the real one, and another order would have others.", "The couplings are from the energies of collinear orders, with the relaxed crystal held. 18 runs were made, in cells of up to 40 atoms. The k-meshes have 24 to 48 points.", "The model leaves out anisotropy, which can hold a collinear order against a small gain.", "The Curie–Weiss temperature is much rougher than an ordering temperature, and can have the wrong sign where couplings compete.", "A coupling's neighbours are the number of such pairs that an atom of its first site has, on average.", "With the same couplings, quantum spins S would have mean-field and Curie–Weiss temperatures (S + 1)/S times as large as these classical ones.", "With a U the couplings and magnons may still be too strong. Classical spins order too low, which can hide that in the temperature.", "The remaining notes are on the crystal's structure and ground state.", "In our tests on oxides of divalent Mn or Ni, the gap in r²SCAN with a U was mostly too narrow, by up to 1.8 eV.", "r²SCAN+U can choose the wrong magnetic order, or give one to a crystal that really has none."], "caution": "Some of these results are doubtful; see the notes after them.", "structure": {"cell": {"a": 5.129, "b": 5.426, "c": 9.223, "beta": 122.31}, "sites": [["Mn", "2a", 0, 0, 0], ["Sc", "4e", 0.2103, 0.0557, 0.7287], ["Ti", "2d", 0.5, 0, 0.5], ["O", "4e", 0.1364, 0.1745, 0.4507], ["O", "4e", 0.2236, 0.7068, 0.3977], ["O", "4e", 0.4213, 0.0921, 0.2724]], "relaxed_in": "r²SCAN+U (U = 1.7 eV on Mn and 1.4 eV on Ti)", "starting_structure": "a calculated one from the Open Quantum Materials Database"}, "values": {"neel_temperature_K": null, "mean_field_temperature_K": null, "curie_weiss_temperature_K": -11, "model_keeps_the_order": false, "magnon_bandwidth_meV": null, "mean_spins_with_what_they_induce_μB": {"Mn": 5.0}, "chief_couplings": [{"pair": "Mn–Mn", "distance_Å": 5.13, "neighbours": 2, "spins": "opposed", "J_meV": 0.09}, {"pair": "Mn–Mn", "distance_Å": 5.35, "neighbours": 4, "spins": "parallel", "J_meV": 0.06}, {"pair": "Mn–Mn", "distance_Å": 5.43, "neighbours": 2, "spins": "parallel", "J_meV": -0.4}, {"pair": "Mn–Mn", "distance_Å": 5.45, "neighbours": 4, "spins": "opposed", "J_meV": -0.27}, {"pair": "Mn–Mn", "distance_Å": 7.47, "neighbours": 2, "spins": "opposed", "J_meV": -0.51}, {"pair": "Mn–Mn", "distance_Å": 7.8, "neighbours": 2, "spins": "opposed", "J_meV": -0.17}]}, "ground_state": {"method": "r²SCAN+U", "program": "dft", "energy_above_hull_meV_per_atom": 74, "magnetic_order": "antiferromagnetic"}, "notes_on_the_results": {"notes": ["They are fitted to E = −Σ J e·e over pairs of unit vectors, so a positive J favours parallel spins. There are 7 couplings, out to 9.2 Å, which take in those of longer bonds. Of the couplings, 1 is too small to tell from none, and taken as none. The fit has no separate term for 3 bonds within that reach, the shortest at 7.47 Å, so their couplings are either missing or taken in by others. The fit misses the energies by 0.01 meV per spin, where those energies span 2.6 meV per spin. One of the orders lies 0.31 meV per spin below the calculated order.", "All of one atom's couplings add up to: Mn +1.74 meV. In such a sum each counts as positive where it favours this order. In the model, parallel spins lie 2.3 meV per spin above this order, with the structure held.", "Cooled in UppASD, the model ends in a spiral or canted state, 0.31 meV per spin below this order. That gain is 26.2% of the cooled state's energy. In that state the Mn–Mn pairs at 5.43 Å that are parallel in this order have a mean cosine of −1.00, and the Mn–Mn pairs at 5.45 Å that are opposed in this order have a mean cosine of 0.00.", "In a classical Monte Carlo (UppASD) the cooled state orders at 6.1 K, against 9.1 K in mean field. Since that state isn't the collinear order that was calculated, neither of its temperatures is given as a value."]}, "run_times": {"this_property": ["r²SCAN+U single point, 17 runs (spin-polarised): from 7 s to 42 s (both of those: 40 atoms, 24 k-points) on 16 vCPUs, summing to 4.4 min.", "r²SCAN+U single point (20 atoms, 48 k-points, spin-polarised): 25 s on 4 vCPUs (Intel Xeon).", "UppASD, classical Heisenberg Monte Carlo temperature scan with the model's ground state (4 spins and 32 couplings per cell, supercells of some thousands of spins): 38 s on 16 vCPUs (AMD EPYC).", "Together these used 82 vCPU-minutes."]}}